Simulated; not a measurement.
{"formula": "Pt2Ge3", "space_group": "R-3c", "property": "plasma frequency and Fermi velocity", "method": {"name": "r²SCAN", "program": "The DFT code and BoltzTraP2 26.3.1", "known_error": "In our tests on 28 metals, its plasma frequencies missed the measured ones by 13% in the median and were mostly too high, most of all in the magnets Fe and FeSn, at 1.7 and 2.6 times the measured."}, "notes": ["BoltzTraP2 interpolated the bands from 5761 irreducible k-points. The sums over the Fermi surface are at 300 K, without spin–orbit coupling. The plasma frequency is Drude's, unscreened. All electrons are taken to have one mean free path λ, which isn't calculated. Correlations that make electrons heavier are left out."], "caution": "The crystal's structure or ground state is in some doubt; see the notes after the results.", "structure": {"cell": {"a": 6.429, "c": 15.79}, "sites": [["Pt", "12c", 0, 0, 0.161], ["Ge", "18e", 0.338, 0, 0.25]], "relaxed_in": "r²SCAN", "starting_structure": "a calculated one from the Alexandria database"}, "values": {"plasma_frequency_eV": 3.17, "rms_fermi_velocity_1e5_m_per_s": 5.28, "resistivity_times_mean_free_path_1e-16_ohm_m2": 28.4, "lowest_plasma_frequency_eV": 2.84, "highest_plasma_frequency_eV": 3.32, "resistivity_times_mean_free_path_along_best_axis_1e-16_ohm_m2": 26.7, "resistivity_times_mean_free_path_along_worst_axis_1e-16_ohm_m2": 32.4}, "ground_state": {"method": "r²SCAN", "program": "dft", "energy_above_hull_meV_per_atom": 97, "magnetic_order": "none"}, "notes_on_the_results": {"notes": ["The plasma frequency is 3.32 eV in the ab plane and 2.84 along c, with a root mean square of 3.17. On their own k-mesh, these sums have 0.26 states per eV and atom at the Fermi level.", "The resistivity times λ is 26.7 × 10⁻¹⁶ Ω m² in the ab plane and 32.4 along c, with a harmonic mean of 28.4.", "The remaining notes are on the crystal's structure and ground state.", "The crystal lies 97 meV per atom above another structure of this formula, one from the Materials Project in space group Pnma."]}, "run_times": {"this_property": ["r²SCAN single point with band energies (10 atoms, 6×6×6 k-mesh, bands at 44 k-points): 13 s on 4 vCPUs (Intel Xeon).", "r²SCAN single point with band energies, 14 runs (10 atoms, 6×6×6 k-mesh): from 12 s (bands at 320 k-points) to 58 s (bands at 1,440 k-points) on 16 vCPUs, summing to 7.1 min.", "BoltzTraP2, band interpolation and Boltzmann transport, 5 runs (10 atoms, 5 bands): from 4 s (44 irreducible k-points) to 42 s (2,045 irreducible k-points) on 4 vCPUs (AMD EPYC), summing to 74 s.", "BoltzTraP2, band interpolation and Boltzmann transport (10 atoms, 5 bands, 5,761 irreducible k-points): 2.2 min on 32 vCPUs (AMD EPYC).", "Together these used 3.1 vCPU-hours."]}}